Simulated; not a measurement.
{"formula": "C11H14N2O7S", "space_group": "P2_1", "property": "band gap", "method": {"name": "HSE06, without phonons or spin–orbit coupling, but for the values that name the coupling", "program": "dft", "known_error": "In our tests on crystals of molecules or rare-gas atoms, HSE06's gap was 2 to 4.6 eV narrower than our G₀W₀'s and 3.8 narrower than one measured band gap, though 0.3 above one edge of absorption."}, "notes": ["HSE06's band edges were sought on its k-mesh, at points where the ground state's bands lie at or near their edges, and where its own levels pointed to a narrower gap. So a place that symmetry doesn't fix is usually taken from those bands, and is only rough.", "Coordinates of k are in the reciprocal axes of the conventional cell."], "values": {"band_gap_eV": 4.89, "gap_type": "indirect, but nearly direct", "valence_top_at": "zone-boundary point k = (0.5, 0, 0.5)", "conduction_bottom_at": "near k = (0.21, 0, −0.14)", "least_direct_gap_eV": 4.91, "least_direct_gap_at": "zone-boundary point k = (0.5, 0, 0.5)", "band_gap_with_spin_orbit_eV": 4.89}, "structure": {"cell": {"a": 5.155, "b": 7.095, "c": 17.092, "beta": 89.32}, "sites": [["C", "2a", -0.0087, 0, 0.2379], ["C", "2a", 0.0392, 0.207, 0.2238], ["C", "2a", 0.1942, 0.8288, 0.5342], ["C", "2a", 0.2033, 0.43, 0.0501], ["C", "2a", 0.2168, 0.4501, 0.3001], ["C", "2a", 0.2762, 0.6049, 0.0962], ["C", "2a", 0.3077, 0.2551, 0.1918], ["C", "2a", 0.3426, 0.4605, 0.2187], ["C", "2a", 0.3582, 0.6815, 0.562], ["C", "2a", 0.4289, 0.0501, 0.6173], ["C", "2a", 0.4519, 0.2239, 0.387], ["H", "2a", -0.005, 0.404, 0.0522], ["H", "2a", 0.054, 0.9231, 0.1855], ["H", "2a", 0.1119, 0.7612, 0.8145], ["H", "2a", 0.1085, 0.9496, 0.2868], ["H", "2a", 0.135, 0.5863, 0.3168], ["H", "2a", 0.1314, 0.1175, 0.5442], ["H", "2a", 0.1789, 0.7275, 0.072], ["H", "2a", 0.2692, 0.4407, 0.9893], ["H", "2a", 0.3057, 0.3734, 0.709], ["H", "2a", 0.3238, 0.5381, 0.5436], ["H", "2a", 0.3183, 0.1192, 0.3654], ["H", "2a", 0.4564, 0.1636, 0.2173], ["H", "2a", 0.4863, 0.6301, 0.0935], ["H", "2a", 0.4537, 1.005, 0.78], ["O", "2a", 0.0163, 0.8127, 0.4864], ["O", "2a", 0.0246, 0.3119, 0.2973], ["O", "2a", 0.192, 0.5885, 0.1757], ["O", "2a", 0.2367, 0.0604, 0.0611], ["O", "2a", 0.2773, 0.4722, 0.7475], ["O", "2a", 0.3632, 0.7498, 0.9233], ["O", "2a", 0.458, 0.2103, 0.6433], ["N", "2a", 0.2438, 0.0057, 0.5644], ["N", "2a", 0.4133, 0.4025, 0.3599], ["S", "2a", 0.3594, 0.2302, 0.089]], "relaxed_in": "r²SCAN+rVV10", "starting_structure": "a measured one from the Crystallography Open Database"}, "ground_state": {"method": "r²SCAN+rVV10", "program": "dft", "energy_above_hull_meV_per_atom": 240, "band_gap_eV": 3.99, "magnetic_order": "none"}, "notes_on_the_results": {"notes": ["Spin–orbit coupling doesn't change the gap in r²SCAN on this structure, and so is taken not to change HSE06's."]}, "run_times": {"this_property": ["HSE06 single point with band energies (70 atoms, 12 k-points, bands at 9 k-points): 2.2 min on 16 vCPUs (Intel Xeon).", "r²SCAN single point, 2 runs (70 atoms): 6 s (16 k-points) and 43 s (72 k-points) on 16 vCPUs.", "r²SCAN single point with band energies, 2 runs (70 atoms, 16 k-points): 17 s (bands at 37 k-points) and 1.7 min (bands at 50 k-points) on 16 vCPUs.", "r²SCAN+SOC single point with band energies (70 atoms, 16 k-points, with a search for the band edges over many further k-points): 1.8 min on 16 vCPUs (AMD EPYC).", "Together these used 1.8 vCPU-hours.", "Of these, the runs added for a study of the band edges with spin–orbit coupling (methods run: r²SCAN, r²SCAN+SOC) used 73 vCPU-minutes.", "A calculation may also rest on runs that weren't added for it."]}}